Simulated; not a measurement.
{"formula": "C7H11NNiO8", "space_group": "P-1", "property": "refractive index and optical absorption", "method": {"name": "r²SCAN+U+rVV10 by independent particles, moved to HSE06's gap, without excitons, local fields, phonons or spin–orbit coupling", "program": "dft", "known_error": "We have no test on magnets, and in our tests on 54 other crystals with direct gaps over 1.2 eV, it missed the refractive index measured below the gap by 3% on average."}, "notes": ["In a magnet one shift for all transitions is crude, and those within an ion's own shell, which colour many such crystals, are missing. Local fields would lower the index and the absorption most for light polarised perpendicular to its chains.", "The onsets share the error of HSE06's gap. In our tests on 44 magnetic insulators of 3d metals, HSE06 missed the measured gap, mostly an edge of absorption, by 0.7 eV on average, and was usually too wide.", "Coordinates of k are in the reciprocal axes of the conventional cell.", "The remaining notes are on the crystal's structure and ground state.", "In our tests on oxides of divalent Mn or Ni, the gap in r²SCAN with a U was mostly too narrow, by up to 1.8 eV.", "r²SCAN+U+rVV10 can choose the wrong magnetic order, or give one to a crystal that really has none."], "caution": "The crystal's structure or ground state is in some doubt; see the notes after the results.", "values": {"refractive_index_at_long_wavelengths": 1.69, "electronic_permittivity": 2.84, "refractive_index_at_589_nm": 1.72, "refractive_index_at_589_nm_by_polarisation": {"at 45° from c": 1.48, "at 39° from b": 1.82, "at 38° from a": 1.84}, "birefringence_at_long_wavelengths": 0.333, "birefringence_at_589_nm": 0.365, "abbe_number": 29, "onset_of_direct_absorption_at_1_per_μm_eV": 4.47, "onset_above_band_gap_eV": 0.67, "onset_of_direct_absorption_at_10_per_μm_eV": 4.87, "direct_absorption_at_589_nm_per_μm": 0, "efficiency_of_an_ideal_solar_cell_0.5_μm_thick_by_direct_absorption_percent": 0.0}, "structure": {"cell": {"a": 5.2, "b": 7.951, "c": 12.726, "alpha": 100.19, "beta": 94.93, "gamma": 104.5}, "sites": [["N", "2i", 0.0109, 0.2454, 0.0863], ["H", "2i", 0.1054, 0.1433, 0.4376], ["H", "2i", 0.1847, 0.1348, 0.8365], ["H", "2i", 0.1829, 0.0392, 0.6447], ["H", "2i", 0.2549, 0.4094, 0.8796], ["H", "2i", 0.3229, 0.6004, 0.6242], ["H", "2i", 0.2993, 0.7001, 1.0011], ["H", "2i", 0.3285, 0.2941, 0.5107], ["H", "2i", 0.3145, 0.8854, 0.6636], ["H", "2i", 0.207, 0.5602, 0.5039], ["H", "2i", 0.393, 0.4993, 0.3136], ["H", "2i", 0.4102, 0.0597, 0.8887], ["Ni", "1a", 0, 0, 0], ["Ni", "1f", 0.5, 0, 0.5], ["C", "2i", 0.0736, 0.5671, 0.2271], ["C", "2i", 0.1053, 0.7403, 0.3051], ["C", "2i", 0.1218, 0.4893, 0.8627], ["C", "2i", 0.1468, 0.6509, 0.9311], ["C", "2i", 0.2016, 0.2994, 0.1725], ["C", "2i", 0.2389, 0.4588, 0.2445], ["C", "2i", 0.3753, 0.177, 0.1848], ["O", "2i", 0.0481, 0.1677, 0.7179], ["O", "2i", 0.2391, 0.5031, 0.563], ["O", "2i", 0.2714, 0.1211, 0.9053], ["O", "2i", 0.2395, 0.9368, 0.6066], ["O", "2i", 0.2989, 0.1797, 0.4615], ["O", "2i", 0.2812, 0.7774, 0.3857], ["O", "2i", 0.3174, 0.0311, 0.1161], ["O", "2i", 0.4315, 0.7738, 0.7418]], "relaxed_in": "r²SCAN+U+rVV10 (U = 2.4 eV on Ni)", "starting_structure": "a measured one from the Crystallography Open Database"}, "ground_state": {"method": "r²SCAN+U+rVV10", "program": "dft", "energy_above_hull_meV_per_atom": 109, "magnetic_order": "ferromagnetic", "kind_of_order_is_decided_in_this_method": false}, "notes_on_the_results": {"notes": ["Every transition is moved up by 1.15 eV, which makes the least direct gap 3.84 eV, as in HSE06. The band gap in HSE06 is 3.81 eV, and without phonons nothing is absorbed between the two.", "The transition across r²SCAN+U+rVV10's least direct gap, at the zone-boundary point k = (−0.5, 0.5, 0.5), is forbidden or nearly so: its Kane energy 2|p|²/m is under 0.01 eV. The first transition at that point whose mean Kane energy is 1 eV or more lies 1.08 eV higher.", "Direct absorption that is under 1 per μm, but can still matter in a thick piece, begins at the least direct gap of 3.84 eV.", "Some polarisation reaches 1 per μm at 4.42 eV, and each has done so by 4.73 eV. But they don't all reach it at once until 5.04 eV.", "Up to 11 eV, the mean ε₂, smoothed by 0.1 eV, has peaks of 3.3 at 5.9 eV, 1.4 at 7.9 eV and 1.3 at 9.5 eV.", "The remaining notes are on the crystal's structure and ground state.", "Its volume ends 7% smaller than in the measured structure from which it began. The calculation leaves out thermal and zero-point expansion.", "The magnetic order is undecided, since the lowest states are too close to rank with confidence."]}, "run_times": {"this_property": ["HSE06 single point with band energies (56 atoms, 16 k-points, bands at 4 k-points, spin-polarised): 1.7 min on 16 vCPUs (Intel Xeon).", "r²SCAN+U+rVV10 single point with independent-particle optics (56 atoms, 96 k-points, 48-point k-mesh for the optics, 249 bands, k·p interpolation between the k-points, spin-polarised): 4.7 min on 16 vCPUs (Intel Xeon).", "r²SCAN+U+rVV10 single point with independent-particle optics (56 atoms, 96 k-points, 1 k-point for the optics, 86 empty bands, spin-polarised): 1.8 min on 16 vCPUs (AMD EPYC).", "Together these used 2.2 vCPU-hours."]}}